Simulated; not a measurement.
{"material": "ZrO2 with Al on 6.25% of the cation sites, Sc on 6.25% of the cation sites and compensating vacancies on 3.12% of the O sites, stress-free", "series": ["ZrO2 with 2 X on cation sites, 2 Sc on cation sites and 2 anion vacancies, in a cell of 32 formula units, stress-free: the element X changes", "ZrO2 with 2 Al on cation sites, 2 X on cation sites and 2 anion vacancies, in a cell of 32 formula units, stress-free: the element X changes", "Fluorite oxides with 2 Al on cation sites, 2 Sc on cation sites and 2 anion vacancies, in a cell of 32 formula units, stress-free: the host changes", "ZrO2 with n Al on cation sites, n Sc on cation sites and n anion vacancies, in a cell of 32 formula units, stress-free: the number n changes"], "method": "Plane-wave PAW DFT in our DFT code, with static nuclei, in a neutral periodic cell of 32 formula units, Zr28Al2Sc2O62. Structures were searched with the learned potential PET-MAD, which also proposed the steps, and relaxed on r²SCAN+rVV10's forces at the k-point (¼, ¼, ¼). Values in r²SCAN, PBEsol and LDA are each relaxed again in that functional, on its own lattice, and HSE06's are single points on the r²SCAN+rVV10 structures. Energies, gaps and charges are taken on four k-points that include Γ, after a search for lower electronic states, which also tries spin in the main method, and in the others if the gap is narrow. A gap is between the last filled and the first empty level there, a defect's included. The smooth cutoff is centred at 570 eV, or 510 eV in HSE06. The cell's edges are free and its angles held, but for the monoclinic phase's own. The polar phase's long axis is a, its polar and spacer layers alternate along b, and its polar axis is c. Space groups are those of the pure oxides. Each phase was tested for a plateau by relaxing its atoms further, towards 0.001 eV/Å, and then its cell if they moved, and any fall of over 0.5 meV per formula unit was kept. The cations are in one fixed quasi-random arrangement. Coordinations are Hoppe's effective ones, with their weighted bond lengths. PET-MAD tried each compensating vacancy or guest anion on each site in turn, separately in each stress-free phase. With several such vacancies that reaches only a few of their arrangements, so a phase's lowest one may lie several to tens of meV per formula unit under the one that is given. The search for the tetragonal phase leans against forms in which Hf and Zr lose their eighth bond, and of two searches for a sevenfold phase, one that keeps it whole is preferred to one that half collapses. Two cells' levels are lined up by the mean electrostatic potential at their O atoms. There is no vibrational, surface or interface energy.", "known_errors": ["The checks against measurements give mean differences, for r²SCAN+rVV10 unless another method is named. Our marks were set beforehand. A value's is in brackets, and changes between compositions or stresses have to be within 50% of their size, with 80% going the right way.", "The polar phase's lattice constants, against measured ones of HfO2 with Ce, Y or Zr and of ZrO2: 0.6% off on 16 values (mark 1%). This met our marks.", "The HSE06 gap, against a film of Hf0.5Zr0.5O2: 6% too high on 1 value (mark 10%). This met our marks.", "The tetragonal phase's energy over the monoclinic's at 0 K, against the heats of that change in hot HfO2 and ZrO2: 28% too high on 2 values (mark 30%); the change is 98% off. This missed our marks.", "Whether the dopants with which one lab found a high remanent polarisation (Y, La, Sr, Ba, Nd, Sm and Er) favour polar over monoclinic HfO2, at 6.25%, more than those with a low one (Al, Ga, In, Mg, Co and Ni): 42 of 42 pairs go the right way. This met our marks. The order within either group wasn't tested.", "Which way HfO2's phases move with more Y, Sr, Ba, Mg or Ce, against experiment: 5 of 6 go the right way. This met our marks. The wrong one is Mg's.", "Other dopants weren't checked, nor the effects of vacancies or strain.", "VASP's r²SCAN+rVV10 differs by 6% on 23 energies (of 36 meV per formula unit on average).", "In undoped crystals, on 33 energies (of 47 meV per formula unit on average), the differences from the RPA are 6% for r²SCAN+rVV10, 33% for r²SCAN, 13% for PBEsol, 35% for LDA and 50% for HSE06.", "A doped cell's stress-free phases are searched twice, the second time harder. So a lower form may remain.", "Another quasi-random arrangement of the dopants changed 84 energies between phases by 24% on average, and 28 meV per formula unit at most."], "doubts": ["Some of these results are doubtful; see the notes after them."], "energy_over_the_polar_phase_meV_per_formula_unit": {"monoclinic (P2₁/c)": {"r²SCAN+rVV10": -38.1, "r²SCAN": -51.0, "PBEsol": -53.3, "HSE06": -63.1, "methods_agree_on_the_sign": "yes among these, but the polar phase isn't kept in LDA"}, "antipolar orthorhombic (Pbca)": {"r²SCAN+rVV10": -7.7, "r²SCAN": -1.3, "PBEsol": -6.8, "HSE06": 2.8, "methods_agree_on_the_sign": "no among these, but the polar phase isn't kept in LDA"}, "tetragonal (P4₂/nmc)": {"r²SCAN+rVV10": -44.9, "r²SCAN": -39.7, "PBEsol": -39.2, "HSE06": -38.6, "methods_agree_on_the_sign": "yes among these, but the polar phase isn't kept in LDA"}}, "lowest_of_these": {"r²SCAN+rVV10": "tetragonal", "r²SCAN": "monoclinic", "PBEsol": "monoclinic", "HSE06": "monoclinic"}, "r²SCAN+rVV10_over_the_polar_phase_in_two_other_quasi_random_arrangements_searched_once_meV_per_formula_unit": [{"monoclinic": -26.0, "antipolar": -2.5, "tetragonal": -19.1}, {"monoclinic": -40.0, "antipolar": -20.2, "tetragonal": -34.0}], "changes": {"from": "ZrO2, stress-free", "the monoclinic (P2₁/c) phase's energy over the polar phase's, in meV per formula unit": {"r²SCAN+rVV10": -3.9, "r²SCAN": -0.6, "PBEsol": -0.6, "HSE06": -0.4, "methods_agree_on_the_sign": "too close to tell among these, but the polar phase isn't kept in LDA"}, "the antipolar orthorhombic (Pbca) phase's energy over the polar phase's, in meV per formula unit": {"r²SCAN+rVV10": 6.1, "r²SCAN": 8.7, "PBEsol": 4.4, "HSE06": 10.2, "methods_agree_on_the_sign": "yes among these, but the polar phase isn't kept in LDA"}, "the tetragonal (P4₂/nmc) phase's energy over the polar phase's, in meV per formula unit": {"r²SCAN+rVV10": -71.7, "r²SCAN": -70.1, "PBEsol": -65.2, "HSE06": -70.3, "methods_agree_on_the_sign": "yes among these, but the polar phase isn't kept in LDA"}, "the polar phase's gap, in eV": {"r²SCAN+rVV10": -0.32, "r²SCAN": -0.26, "PBEsol": -0.23, "HSE06": -0.31, "methods_agree_on_the_sign": "yes among these, but the polar phase isn't kept in LDA"}, "the polar phase's last filled and first empty levels, in eV": {"HSE06": [0.04, -0.26]}}, "phases": {"polar orthorhombic (Pca2₁)": {"search": "PET-MAD relaxed 323 starts, of which 167 kept this phase, and r²SCAN+rVV10 refined 15.", "r²SCAN+rVV10": {"a_b_c_A": [5.24, 5.054, 5.081], "volume_per_cation_site_A3": 33.64, "by_element": {"Al": {"coordination": 4.8, "bond_A": 1.882, "bader_charge_e": 2.58}, "Zr": {"coordination": 6.4, "bond_A": 2.133, "bader_charge_e": 2.68}, "Sc": {"coordination": 6.5, "bond_A": 2.137, "bader_charge_e": 2.13}, "O": {"coordination": 3.2, "bond_A": 2.114, "bader_charge_e": -1.36}}, "mean_anion_shifts_from_fluorite_A": {"tetragonal_along_a": 0.339, "polar_along_c": 0.206, "antipolar_along_c": 0.235}, "rms_shift_from_the_pure_phase_A": 0.21}, "r²SCAN": {"a_b_c_A": [5.26, 5.065, 5.094]}, "PBEsol": {"a_b_c_A": [5.224, 5.045, 5.07]}, "gap_eV": {"r²SCAN+rVV10": 4.08, "r²SCAN": 4.14, "PBEsol": 3.64, "HSE06": 5.21}, "lowest_sites_found": [{"what": "anion vacancy", "bonded_sites": ["Al", "Zr", "Zr", "Zr"], "nearest_dopant_A": 2.1, "nearest_vacancy_A": 6.0}, {"what": "anion vacancy", "bonded_sites": ["Al", "Zr", "Zr"], "nearest_dopant_A": 2.0, "nearest_vacancy_A": 6.0}]}, "monoclinic (P2₁/c)": {"search": "PET-MAD relaxed 171 starts, of which 171 kept this phase, and r²SCAN+rVV10 refined 17.", "r²SCAN+rVV10": {"a_b_c_A": [5.273, 5.137, 5.177], "angles_deg": [90.0, 90.0, 99.2], "volume_per_cation_site_A3": 34.61, "by_element": {"Al": {"coordination": 5.3, "bond_A": 1.918, "bader_charge_e": 2.59}, "Zr": {"coordination": 6.5, "bond_A": 2.131, "bader_charge_e": 2.67}, "Sc": {"coordination": 6.7, "bond_A": 2.156, "bader_charge_e": 2.13}, "O": {"coordination": 3.3, "bond_A": 2.115, "bader_charge_e": -1.36}}}, "r²SCAN": {"a_b_c_A": [5.3, 5.157, 5.179], "angles_deg": [90.0, 90.0, 99.4]}, "PBEsol": {"a_b_c_A": [5.27, 5.133, 5.166], "angles_deg": [90.0, 90.0, 99.6]}, "LDA": {"a_b_c_A": [5.217, 5.09, 5.133], "angles_deg": [90.0, 90.0, 99.5]}, "gap_eV": {"r²SCAN+rVV10": 3.97, "r²SCAN": 4.0, "PBEsol": 3.53, "LDA": 3.49, "HSE06": 5.08}, "last_filled_and_first_empty_levels'_shifts_from_the_polar_phase_eV": {"HSE06": [0.07, -0.07]}, "lowest_sites_found": [{"what": "anion vacancy", "bonded_sites": ["Al", "Zr", "Zr"], "nearest_dopant_A": 2.1, "nearest_vacancy_A": 2.8}, {"what": "anion vacancy", "bonded_sites": ["Al", "Zr", "Zr"], "nearest_dopant_A": 2.0, "nearest_vacancy_A": 2.8}]}, "antipolar orthorhombic (Pbca)": {"search": "PET-MAD relaxed 171 starts, of which 170 kept this phase, and r²SCAN+rVV10 refined 18.", "r²SCAN+rVV10": {"a_b_c_A": [5.204, 5.033, 5.065], "volume_per_cation_site_A3": 33.17, "by_element": {"Al": {"coordination": 5.5, "bond_A": 1.934, "bader_charge_e": 2.6}, "Zr": {"coordination": 6.6, "bond_A": 2.138, "bader_charge_e": 2.68}, "Sc": {"coordination": 6.0, "bond_A": 2.142, "bader_charge_e": 2.12}, "O": {"coordination": 3.3, "bond_A": 2.121, "bader_charge_e": -1.36}}}, "r²SCAN": {"a_b_c_A": [5.216, 5.046, 5.079]}, "PBEsol": {"a_b_c_A": [5.192, 5.024, 5.055]}, "LDA": {"a_b_c_A": [5.149, 4.988, 5.015]}, "gap_eV": {"r²SCAN+rVV10": 4.09, "r²SCAN": 4.1, "PBEsol": 3.6, "LDA": 3.59, "HSE06": 5.21}, "last_filled_and_first_empty_levels'_shifts_from_the_polar_phase_eV": {"HSE06": [-0.01, -0.01]}, "lowest_sites_found": [{"what": "anion vacancy", "bonded_sites": ["Al", "Zr", "Zr"], "nearest_dopant_A": 2.1, "nearest_vacancy_A": 4.8}, {"what": "anion vacancy", "bonded_sites": ["Al", "Sc", "Zr", "Zr"], "nearest_dopant_A": 2.2, "nearest_vacancy_A": 4.8}]}, "tetragonal (P4₂/nmc)": {"search": "PET-MAD relaxed 171 starts, of which 170 kept this phase, and r²SCAN+rVV10 refined 18.", "r²SCAN+rVV10": {"a_b_c_A": [5.155, 5.083, 5.076], "volume_per_cation_site_A3": 33.25, "by_element": {"Al": {"coordination": 4.0, "bond_A": 1.801, "bader_charge_e": 2.58}, "Zr": {"coordination": 6.6, "bond_A": 2.146, "bader_charge_e": 2.69}, "Sc": {"coordination": 6.0, "bond_A": 2.142, "bader_charge_e": 2.12}, "O": {"coordination": 3.2, "bond_A": 2.115, "bader_charge_e": -1.37}}, "rms_shift_from_the_pure_phase_A": 0.33, "share_of_Hf_and_Zr_with_eight_bonds_of_those_that_vacancies_allow": 0.62}, "r²SCAN": {"a_b_c_A": [5.174, 5.093, 5.087]}, "PBEsol": {"a_b_c_A": [5.139, 5.072, 5.065]}, "LDA": {"a_b_c_A": [5.089, 5.034, 5.027]}, "gap_eV": {"r²SCAN+rVV10": 4.3, "r²SCAN": 4.33, "PBEsol": 3.79, "LDA": 3.79, "HSE06": 5.44}, "last_filled_and_first_empty_levels'_shifts_from_the_polar_phase_eV": {"HSE06": [-0.06, 0.17]}, "lowest_sites_found": [{"what": "anion vacancy", "bonded_sites": ["Al", "Sc", "Zr", "Zr"], "nearest_dopant_A": 2.1, "nearest_vacancy_A": 3.3}, {"what": "anion vacancy", "bonded_sites": ["Al", "Zr", "Zr", "Zr"], "nearest_dopant_A": 2.1, "nearest_vacancy_A": 3.3}]}, "non-polar orthorhombic (Pbcn)": {"search": "PET-MAD relaxed 387 starts, of which 0 kept this phase, and r²SCAN+rVV10 refined 2.", "not_found": "In r²SCAN+rVV10 it relaxed to a structure nearer to the tetragonal phase. It ended 0.30 Å rms from the pure tetragonal phase, with 1 atom over 0.7 Å from its sites, and 14% of the way to the polar phase. That end lies at -22.6 meV per formula unit from the polar phase."}}, "r²SCAN+rVV10_structure_of_the_polar_phase": {"cell_A": [[10.481, 0.0, 0.0], [0.0, 10.108, 0.0], [0.0, 0.0, 10.162]], "fractional_positions": {"Al": "0.0209 0.9766 0.0359; 0.5503 0.5269 0.5297", "Zr": "0.0118 0.0004 0.4992; 0.9831 0.2329 0.2356; 0.9693 0.2491 0.7383; 0.0186 0.5098 0.9960; 0.0119 0.5074 0.4982; 0.9824 0.7332 0.2479; 0.9870 0.7506 0.7564; 0.2407 0.0071 0.2540; 0.2486 0.9876 0.7570; 0.2641 0.2645 0.0218; 0.2397 0.2404 0.5165; 0.2435 0.5119 0.7378; 0.2641 0.7444 0.9935; 0.2681 0.7369 0.4896; 0.5046 0.0061 0.9967; 0.5107 0.0108 0.5008; 0.4961 0.2431 0.2412; 0.4812 0.2497 0.7500; 0.5177 0.5160 0.9923; 0.4853 0.7376 0.2483; 0.7339 0.0034 0.2415; 0.7282 0.0104 0.7452; 0.7651 0.2372 0.9928; 0.7601 0.2412 0.4865; 0.7300 0.5047 0.2523; 0.7416 0.5115 0.7551; 0.7633 0.7487 0.0000; 0.7630 0.7482 0.5004", "Sc": "0.2289 0.5115 0.2509; 0.4863 0.7399 0.7390", "O": "0.1332 0.1273 0.1064; 0.1058 0.1433 0.3784; 0.1303 0.1402 0.6570; 0.0829 0.3874 0.1510; 0.1857 0.4049 0.4226; 0.0773 0.3987 0.6590; 0.1775 0.3981 0.9039; 0.1315 0.6447 0.1201; 0.1062 0.6391 0.3745; 0.1431 0.6408 0.6209; 0.1191 0.6432 0.8710; 0.0693 0.9046 0.1900; 0.1839 0.9135 0.4272; 0.0756 0.9036 0.6715; 0.1598 0.9224 0.9292; 0.3889 0.1126 0.1314; 0.3636 0.1499 0.3834; 0.3818 0.1040 0.6318; 0.3374 0.1277 0.8808; 0.3323 0.3522 0.1859; 0.3284 0.3492 0.6586; 0.4299 0.3510 0.9261; 0.3893 0.6209 0.1066; 0.3524 0.6242 0.3510; 0.4028 0.6027 0.5978; 0.3664 0.6131 0.8615; 0.3198 0.8548 0.1578; 0.4217 0.8658 0.4012; 0.3252 0.8371 0.6595; 0.4067 0.8661 0.8958; 0.6353 0.1433 0.1209; 0.6127 0.1389 0.3703; 0.6316 0.1520 0.6224; 0.6027 0.1401 0.8734; 0.5727 0.4081 0.1660; 0.6381 0.3982 0.4252; 0.5700 0.4153 0.6784; 0.6835 0.4048 0.9207; 0.6390 0.6414 0.1301; 0.6053 0.6402 0.3861; 0.6486 0.6398 0.6277; 0.6180 0.6489 0.8757; 0.5691 0.9035 0.1613; 0.6794 0.9076 0.4181; 0.5736 0.9049 0.6610; 0.6751 0.9101 0.9214; 0.8917 0.0908 0.1072; 0.8608 0.1065 0.3627; 0.8790 0.1114 0.6103; 0.8587 0.1194 0.8571; 0.8177 0.3330 0.1720; 0.9200 0.3493 0.4085; 0.8223 0.3530 0.6558; 0.9296 0.3471 0.9132; 0.8850 0.5936 0.1293; 0.8549 0.6071 0.3802; 0.8957 0.6127 0.6311; 0.8675 0.6141 0.8802; 0.8161 0.8338 0.1823; 0.9317 0.8400 0.4267; 0.8234 0.8488 0.6777; 0.9308 0.8499 0.9431"}}, "notes_on_the_results": {"doubts": ["Of two searches for the stress-free polar phase, before any neutral vacancy was added, the less distorted cell was kept, which lay 23% of the way to another phase or variant. The other, at 30%, was 5 meV per formula unit lower in r²SCAN+rVV10.", "In LDA, the polar phase relaxed to a structure nearer to the tetragonal phase. It ended 0.26 Å rms from the pure tetragonal phase, with 0 atoms over 0.7 Å from its sites, and 14% of the way to the antipolar phase.", "The cell that is listed as tetragonal is so only on average. It has distorted with the cell's own period, and only 62% of the Hf and Zr that could have eight bonds keep them. An undistorted tetragonal phase would lie higher."]}, "run_times": ["one phase's search with PET-MAD, and its r²SCAN+rVV10 relaxations in our DFT code, 20 runs (94 atoms): 407 to 7,229 s each on 8 vCPUs (AMD EPYC, Intel Xeon).", "tighter r²SCAN+rVV10 relaxations of the phases in our DFT code, 12 runs (94 atoms): 55 to 179 s each on 8 vCPUs (Intel Xeon).", "r²SCAN+rVV10 single points in our DFT code, with a search for lower electronic states and Bader charges (94 atoms): 1,891 s on 8 vCPUs (Intel Xeon).", "the phases, bands and saddle relaxed again in r²SCAN, in our DFT code, with steps from PET-MAD (94 atoms): 308 s on 8 vCPUs (Intel Xeon).", "tighter r²SCAN relaxations of the phases in our DFT code (94 atoms): 293 s on 8 vCPUs (Intel Xeon).", "r²SCAN single points in our DFT code, with a search for lower electronic states (94 atoms): 359 s on 8 vCPUs (Intel Xeon).", "the phases, bands and saddle relaxed again in PBEsol, in our DFT code, with steps from PET-MAD (94 atoms): 168 s on 8 vCPUs (Intel Xeon).", "tighter PBEsol relaxations of the phases in our DFT code (94 atoms): 297 s on 8 vCPUs (Intel Xeon).", "PBEsol single points in our DFT code, with a search for lower electronic states (94 atoms): 50 s on 8 vCPUs (AMD EPYC).", "the phases, bands and saddle relaxed again in LDA, in our DFT code, with steps from PET-MAD (94 atoms): 354 s on 8 vCPUs (Intel Xeon).", "tighter LDA relaxations of the phases in our DFT code (94 atoms): 427 s on 8 vCPUs (Intel Xeon).", "LDA single points in our DFT code, with a search for lower electronic states (94 atoms): 61 s on 8 vCPUs (AMD EPYC).", "HSE06 single points in our DFT code, with a search for lower electronic states (94 atoms): 36 s on one H100.", "r²SCAN+rVV10 single points in our DFT code, with a search for lower electronic states, 2 runs (94 atoms): 165 to 325 s each on 8 vCPUs (AMD EPYC, Intel Xeon)."]}